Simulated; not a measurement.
{"formula": "In2ZrF6", "space_group": "P-3m1", "property": "one free layer's structure and bands, and the energy to peel it off the crystal", "method": {"name": "r²SCAN+rVV10, with HSE06 for the gap that is marked so", "program": "dft", "known_error": "In our tests its exfoliation energies lay within the wide scatter of measurements for three crystals and 35% under the one measurement for a fourth, the gaps of 11 monolayers were on average a fifth narrower than tunnelling spectra give on a substrate (which itself narrows them), and the ionisation energies of three dichalcogenides were within 0.15 eV of the usual values on a substrate, so that with the narrow gaps their affinities came out 0.4 to 0.6 eV too large, while wide-gap BN's ionisation energy was 1.5 eV too small. Those tests were all without HSE06."}, "notes": ["The layer's values leave out spin–orbit coupling.", "The layer was relaxed with about 14 Å of vacuum between its images, keeping its symmetry, and wasn't tested for distortions or unstable vibrations. Its cell is converged to about 0.3% by its stress, with any steps made between relaxations in fixed cells.", "The space group and the ground state are the bulk crystal's, as are the sizes of the errors in the later notes, though their warnings about the method hold for the layer too.", "The remaining notes are on the crystal's structure and ground state.", "The gap of a halide in r²SCAN+rVV10 is typically 25 to 35% too narrow, by our tests."], "caution": "Some of these results are doubtful; see the notes after them.", "structure": {"free_layer": {"layer_group_in_its_standard_setting": "p-3m1", "cell": {"a": 5.772, "b": 5.772, "gamma": 120.0}, "columns": ["element", "x", "y", "height_Å"], "atoms": [["In", 0.6667, 0.3333, -2.727], ["In", 0.3333, 0.6667, 2.727], ["Zr", 0.0, 0.0, 0.0], ["F", 0.3268, 0.1634, -1.177], ["F", 0.8366, 0.1634, -1.177], ["F", 0.8366, 0.6732, -1.177], ["F", 0.1634, 0.3268, 1.177], ["F", 0.1634, 0.8366, 1.177], ["F", 0.6732, 0.8366, 1.177]], "relaxed_in": "r²SCAN+rVV10"}, "bulk_crystal": {"cell": {"a": 5.74, "c": 6.372}, "sites": [["In", "2d", "1/3", "2/3", 0.4295], ["Zr", "1a", 0, 0, 0], ["F", "6i", 0.1642, 0.8358, 0.1847]], "relaxed_in": "r²SCAN+rVV10", "starting_structure": "a calculated one from the Alexandria database"}}, "values": {"exfoliation_energy_meV_per_Å2": 17.8, "exfoliation_energy_meV_per_atom": 56, "layer_band_gap_eV": 4.26, "layer_gap_is_direct": true, "layer_valence_top_at": "M", "layer_conduction_bottom_at": "M", "layer_band_gap_hse06_eV": 4.76, "layer_ionisation_energy_eV": 6.24, "layer_electron_affinity_eV": 1.98, "layer_magnetic_order": "none", "layer_thickness_between_outermost_nuclei_Å": 5.45, "layer_strain_when_freed_percent": 0.6, "layer_spacing_in_the_crystal_Å": 6.37, "shortest_contact_between_layers_Å": 3.43}, "ground_state": {"method": "r²SCAN+rVV10", "program": "dft", "energy_above_hull_meV_per_atom": 69, "magnetic_order": "none"}, "notes_on_the_results": {"notes": ["Where the edges lie is less sure than the gap, since other valleys may come close.", "In HSE06, by the DFT code, at the same positions and without spin–orbit coupling, the layer's gap is 4.76 eV, direct or nearly so. The crystal's gap in HSE06 is 1.47 eV.", "The shortest contact between the crystal's layers is In–In, which may be partly a chemical bond, unlike those in the van der Waals crystals of our tests.", "The remaining notes are on the crystal's structure and ground state.", "The crystal's relaxation moved far from the starting structure."]}, "run_times": {"this_property": ["r²SCAN+rVV10 single point, 8 runs (9 atoms): from 6 s to 10 s (both of those: 80 k-points) on 4 vCPUs (AMD EPYC), summing to 61 s.", "r²SCAN+rVV10 relaxation in a fixed cell, 3 runs (9 atoms, 16 k-points, cell with vacuum): from 11 s (3 steps) to 12 s (4 steps) on 4 vCPUs (AMD EPYC), summing to 34 s.", "r²SCAN+rVV10 single point with band energies (9 atoms, 16 k-points, bands at 33 k-points, cell with vacuum): 7 s on 16 vCPUs (AMD EPYC).", "r²SCAN+rVV10 single point with band energies (9 atoms, 16 k-points, bands at 12 k-points, cell with vacuum): 10 s on 4 vCPUs (AMD EPYC).", "HSE06 single point with band energies, 2 runs (9 atoms, bands at 1 k-point): 12 s (16 k-points, cell with vacuum) and 20 s (5×5×5 k-mesh) on 16 vCPUs (AMD EPYC).", "Together these used 17 vCPU-minutes."]}}